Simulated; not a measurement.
{"formula": "RhSbO4", "space_group": "Imma", "property": "Mössbauer parameters", "of": {"nucleus": "121Sb"}, "method": {"name": "r²SCAN", "program": "dft", "known_error": "In our tests its isomer shifts missed 16 measured ones by 0.5 mm/s on average, and its quadrupole couplings missed 83 measured ones of various elements, three of them Sb's, by 10% in the median."}, "notes": ["The parameters are for atoms at rest. Velocities are for the γ ray of 37.13 keV. The coupling is eQVzz, for the ground level's tabulated quadrupole moment Q of −543 mb (Stone, IAEA, INDC(NDS)-0833, 2021).", "The isomer shift is against InSb, from the density at the nucleus by a straight line that is fitted to the measured shifts of 16 sites. In our tests that line put InSb itself at +0.47 mm/s, and not at zero. How well it ranks similar crystals hasn't been tested.", "Spin–orbit coupling is left out, which can move the gradients at and beside Sb. In our tests it moved some heavy elements' by next to nothing, and Bi's in Bi₂Se₃ by over half.", "The remaining notes are on the crystal's structure and ground state.", "In our tests on compounds of Rh, Ir, Pd, Pt or Au with oxygen or a halogen, the gap in r²SCAN was typically 30 to 50% narrower than HSE06's, which may itself be too wide."], "caution": "The crystal's structure or ground state is in some doubt; see the notes after the results.", "structure": {"cell": {"a": 6.128, "b": 6.23, "c": 8.591}, "sites": [["Rh", "4c", 0.25, 0.25, 0.25], ["Sb", "4a", 0, 0, 0], ["O", "8h", 0, 0.0348, 0.23], ["O", "8i", 0.2193, 0.25, 0.0111]], "relaxed_in": "r²SCAN", "starting_structure": "a calculated one from the Alexandria database"}, "values": {"sites": {"Sb": {"isomer_shift_mm_per_s": 4.69, "quadrupole_coupling_mm_per_s": 7.36, "Vzz_1e21_V_per_m2": -16.8, "asymmetry": 0.61, "Vzz_axis": "at 26° to its shortest bond (to O)"}}}, "ground_state": {"method": "r²SCAN", "program": "dft", "energy_above_hull_meV_per_atom": 146, "magnetic_order": "none"}, "notes_on_the_results": {"notes": ["By Löwdin's projections, Sb's valence shell holds 1.14 s and 1.73 p electrons, of which the p orbital along the axis of Vzz holds 0.62 electrons, and the two across it 0.55 each on average. These counts move charge from anions to cations, so they compare only between sites with like neighbours, and to about 0.03 electron. In our tests an imbalance of under 0.2 electron followed the gradient poorly. In a few test crystals an s electron was worth about −19 mm/s of shift, and a p electron +1.", "The remaining notes are on the crystal's structure and ground state.", "The crystal lies 146 meV per atom above another structure of this formula, one from the Materials Project in space group I4_1md."]}, "run_times": {"this_property": ["r²SCAN single point with electric field gradients (12 atoms, 6×6×6 k-mesh): 17 s on 4 vCPUs (Intel Xeon).", "r²SCAN single point (12 atoms, 6×6×6 k-mesh): 24 s on 4 vCPUs (Intel Xeon).", "Together these used 2.7 vCPU-minutes."]}}